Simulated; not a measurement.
{"formula": "Hf4Bi3Te", "space_group": "Pmmn", "property": "relaxed structure and formation energy", "method": {"name": "r²SCAN+rVV10", "program": "dft", "known_error": "On layered crystals in our tests, it missed measured formation enthalpies by 0.08 eV per atom and volumes by 1.9% on average. Its competing phases and elements may have used any of our builds. Put on one zero, their energies agreed within 0.13 meV per atom in nine of ten, but about one magnetic run in fifty ended in another state."}, "notes": ["A learned potential took the relaxation's first steps, and DFT finished it. No distortion of lower symmetry was looked for, except any that an order of spins or orbitals brings, so the crystal may be unstable against one.", "The values with spin–orbit coupling rest on a further run, with no atom moved. All the others leave it out.", "The hull is built from a list of measured and predicted phases of these elements, in the same method. Most of those were relaxed by a learned potential and then loosely by DFT, which in a few left the potential's cell as it was.", "In our tests the cohesive energies of 22 transition metals missed by 0.4 eV per atom on average, and a compound carries its elements' errors in proportion.", "Without spin–orbit coupling, which lowers free atoms of Tl, Pb, Bi and Po, the cohesive energy is too high.", "The states at the Fermi level are averaged over about 0.1 eV.", "A label such as Hf1 counts that element's sites, in the structure's order.", "The formation energy is relative to hcp Hf, rhombohedral Bi and trigonal Te.", "Our list of phases has no other structure of this formula, so none was compared."], "structure": {"origin_choice": 2, "cell": {"a": 5.331, "b": 10.671, "c": 7.235}, "sites": [["Hf", "2a", 0.25, 0.25, 0.1219], ["Hf", "2b", 0.25, 0.75, 0.1244], ["Hf", "4e", 0.25, 0.5012, 0.8804], ["Bi", "2a", 0.25, 0.25, 0.6918], ["Bi", "4e", 0.25, 0.5006, 0.3106], ["Te", "2b", 0.25, 0.75, 0.7136]], "relaxed_in": "r²SCAN+rVV10", "before_relaxation": {"source": "a calculated one from the Open Quantum Materials Database", "space_group": "Pmmn", "origin_choice": 2, "cell": {"a": 5.345, "b": 10.695, "c": 7.414}, "sites": [["Hf", "2a", 0.25, 0.25, 0.1157], ["Hf", "2b", 0.25, 0.75, 0.1211], ["Hf", "4e", 0.25, 0.5015, 0.8865], ["Bi", "2a", 0.25, 0.25, 0.6914], ["Bi", "4e", 0.25, 0.5005, 0.3106], ["Te", "2b", 0.25, 0.75, 0.7192]]}}, "values": {"formation_energy_eV_per_atom": -0.421, "energy_above_hull_meV_per_atom": 0, "cohesive_energy_eV_per_atom": 5.03, "band_gap_eV": 0.0, "states_at_fermi_level_per_eV_per_atom": 0.41, "unenhanced_sommerfeld_coefficient_mJ_per_K2_per_mol_of_atoms": 0.97, "density_g_per_cm3": 11.85, "volume_Å3_per_atom": 25.72, "magnetic_order": "none", "formation_energy_with_spin_orbit_eV_per_atom": -0.424, "band_gap_with_spin_orbit_eV": 0.0, "states_at_fermi_level_with_spin_orbit_per_eV_per_atom": 0.38, "dimensions_of_bonding": 2, "is_polar": false, "nearest_neighbours_Å": {"Hf–Te": 2.92, "Hf–Bi": 2.98}, "neighbours": {"Hf1": "2 Te at 2.92 Å, 3 Bi (2 at 3.00 and 1 at 3.11 Å) and 8 Hf (2 at 3.20, 2 at 3.21 and 4 at 3.76 Å)", "Hf2": "1 Te at 2.97 Å, 4 Bi at 2.98 Å and 8 Hf (2 at 3.19, 2 at 3.21 and 4 at 3.78 Å)", "Hf3": "1 Te at 2.92 Å, 4 Bi (2 at 3.00, 1 at 3.01 and 1 at 3.11 Å) and 8 Hf (4 at 3.18 to 3.20 and 4 at 3.76 to 3.78 Å)", "Bi1": "5 Hf (2 at 2.98, 2 at 3.01 and 1 at 3.11 Å)", "Bi2": "5 Hf (1 at 2.98, 3 at 3.00 and 1 at 3.11 Å)", "Te": "5 Hf (4 at 2.92 and 1 at 2.97 Å)"}, "shortest_distances_of_other_pairs_Å": {"Bi–Bi": 3.77}, "lowest_mixture_of_other_formulas": [{"formula": "HfBi", "space_group": "Cmcm", "share_of_atoms": 0.75, "formation_energy_eV_per_atom": -0.286, "structure_is_from": "the Materials Project"}, {"formula": "Hf3Te2", "space_group": "I4/mmm", "share_of_atoms": 0.134, "formation_energy_eV_per_atom": -0.709, "structure_is_from": "the Materials Project"}, {"formula": "Hf5Te8", "space_group": "C2/m", "share_of_atoms": 0.116, "formation_energy_eV_per_atom": -0.935, "structure_is_by_analogy": true}], "energy_above_that_mixture_meV_per_atom": -3}, "notes_on_the_results": {"notes": ["The strongest bonds, judged by their lengths, form layers, and the shortest contact between those is Bi–Bi at 3.82 Å.", "The relaxed crystal is itself among the listed phases, one from OQMD.", "No lower state came from starting with parallel spins."]}, "run_times": {"relaxation_and_ground_state": ["The learned potential PET-MAD, first guess at the structure, which DFT may not use (16 atoms): 9 s on 4 vCPUs (AMD EPYC).", "r²SCAN+rVV10 single point, 4 runs (16 atoms): from 21 s (80 k-points, light settings) to 77 s (80 k-points, spin-polarised, light settings) on 4 vCPUs, summing to 2.8 min.", "r²SCAN+rVV10 relaxation, 2 runs (16 atoms): 29 s (210 k-points, 5 steps) and 31 s (96 k-points, 9 steps) on 16 vCPUs (AMD EPYC).", "r²SCAN+rVV10 single point with band energies (16 atoms, 108 k-points, bands at 129 k-points): 4 s on one H100 GPU.", "r²SCAN+rVV10 single point with density of states (16 atoms, 64 k-points, 512-point k-mesh for the density of states): 28 s on 16 vCPUs (Intel Xeon).", "r²SCAN+rVV10+SOC single point with density of states (16 atoms, 64 k-points, 512-point k-mesh for the density of states): 6 s on one H100 GPU.", "Together these used 35 vCPU-minutes and 10 s of an H100."]}}